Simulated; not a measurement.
{"formula": "Hf3O3N2", "space_group": "Cmcm", "property": "point defect", "of": {"defect": "Al on Hf's site", "site": ["Hf", "4c", 0, 0.1918, 0.25]}, "method": {"name": "r²SCAN supercell at one k-point, searched from several starting structures in PBEsol, relaxed in VASP, given its energies by single points in our DFT code, corrected for its size, and set against HSE06's band edges", "program": "VASP 6.6.1 for the supercells' structures, with our DFT code for their energies, our DFT code for the band edges and the permittivity, and pydefect 0.10.1 for the correction", "known_error": "Twenty-four acceptors' levels were 0.26 eV from measured ones on average, and mostly too deep, and localised holes were up to 0.8 eV too deep; formation energies were 0.5 eV off for Schottky and Frenkel pairs, nearly all in halides, and a like calculation of neutral oxygen vacancies was 0.8 eV off. All those tests but the oxygen vacancies' had VASP's energies for the supercells, and not our DFT code's. The cells weren't relaxed again in our DFT code, which would usually change the energies only slightly. A capture's relaxation and emission peak are more sensitive to that."}, "notes": ["Charges from +1 to −1 were calculated, in a supercell of 80 atoms whose images lie 10.5 Å apart. There, at one mean-value k-point, away from Γ, VASP relaxed eleven defect structures with PBEsol, and then, with r²SCAN, the best at each charge that the defect held. A relaxation stops, often at its first step in the second functional, once it is predicted to gain under 4 meV more in the first or 8 meV in the second, and that gain is counted. One that runs out of steps may have up to 50 meV left. The size correction (after Kumagai and Oba) uses a static permittivity of 12 to 22 by axis. Of two sites it is on the one that is lowest at a charge of −1, by 0.05 eV in PBEsol. Its other charges were started only there, and on another site its levels may differ.", "The remaining notes are on the crystal's structure and ground state.", "The gap in r²SCAN is typically 20 to 30% too narrow, by our tests."], "caution": "Some of these results are doubtful; see the notes after them.", "values": {"host_band_gap_eV": 4.58, "stable_charges": [0, -1], "further_charges_may_be_stable": true, "transition_levels": [{"charges": "0/-1", "above_valence_band_eV": 0.64, "below_conduction_band_eV": 3.94, "kind": "hole localised at the defect"}], "formation_energy_with_fermi_level_at_valence_band_top_eV": {"0": 3.56, "-1": 4.19}, "formation_energy_with_fermi_level_in_mid_gap_eV": 1.9, "growth_for_these_energies": {"favours_the_defect": "most", "chemical_potentials_from_elements_at_0_K_eV": {"Al": -2.23, "Hf": -3.06}, "in_equilibrium_with": ["the phases into which the crystal would decompose, in its place", "N₂ gas at 1000 K and 1 bar", "solid HfO₂ from the Materials Project", "solid Hf₂ON₂ from the Materials Project", "solid AlN from the Materials Project"]}, "unpaired_electrons": {"0": 1, "-1": 0}, "capture_of_a_carrier": {"charge_before": 0, "captures": "electron", "zero_phonon_line_eV": 3.94, "relaxation_energy_eV": 0.88, "mean_phonon_energy_meV": 61, "huang_rhys_factor": 14.3, "classical_barrier_to_nonradiative_capture_eV": 2.68, "emission_peak_if_radiative_eV": 3.06, "emission_width_at_300_K_eV": 0.6}}, "structure": {"cell": {"a": 4.031, "b": 10.51, "c": 10.535}, "sites": [["Hf", "4c", 0, 0.1918, 0.25], ["Hf", "8f", 0, 0.1438, 0.5571], ["O", "4c", 0, 0.7519, 0.25], ["O", "8f", 0, 0.0436, 0.116], ["N", "8f", 0, 0.3008, 0.0789]], "relaxed_in": "r²SCAN", "starting_structure": "a calculated one from the Materials Project"}, "ground_state": {"method": "r²SCAN", "program": "our DFT code", "energy_above_hull_meV_per_atom": 25, "magnetic_order": "none"}, "notes_on_the_results": {"notes": ["Aligned by the mean electrostatic potential, HSE06's valence-band top lies 0.48 eV below r²SCAN's, and its conduction-band bottom 0.32 eV above r²SCAN's, whose gap is 3.77 eV with the supercell's settings. These values leave out spin–orbit coupling, which hardly changes the ground state's gap. Unless it is said below, a deep level stays put while those edges move, so its depth changes by that edge's shift.", "The formation energies and levels are from single points in our DFT code with r²SCAN, at the same k-point, on the structures that VASP relaxed: the perfect cell's and the defect's at charges of +1, 0 and −1, and also as the trapped hole distorts it. The elements' energies are our DFT code's too, as the chemical potentials are. The structures, the spins, the orbitals that decide which states count and the relaxation that follows a capture are VASP's. So are r²SCAN's own gap and band edges above.", "At the level (0/−1) the hole is localised on a single N (one with 1 Al and 3 Hf neighbours). Its energy is taken from the orbital that it empties, in the distorted cell with that orbital filled, since r²SCAN would spread it out, and moves with the valence-band top from r²SCAN to HSE06. It isn't known whether the defect can turn positive, since no starting structure put a second hole into the first one's distortion.", "At a charge of −1, it has 4 O at 1.98 to 2.12 Å and 2 N at 2.05 Å, where Hf had 4 O at 2.11 Å and 2 N at 2.14 Å. At a charge of 0 the defect has the localised hole. 47% of its orbital is on one N, with 15% on one O nearby. The N's bond to Al, of 2.05 Å, lengthens by 0.02 Å, and its 3 bonds to Hf, of 2.09 to 2.16 Å, lengthen by 0.08 Å.", "These energies put the crystal 7 meV per atom above its competing phases of other formulas, which is within the functional's error, so it is taken as level with them, which narrows the chemical potentials' range or fixes them.", "At a charge of 0 the defect can capture an electron from the conduction-band bottom, which frees 3.94 eV. The atoms then move, by 2.2 amu^½ Å in mass-weighted distance, and give 0.88 eV to phonons, so the emission peaks at 3.06 eV. Of that relaxation, 0.25 eV is the correction for the cell's size, mostly for the ions' polarisation beyond it. The motion and its forces are only those within the cell. By the forces that set off that motion, the phonons' mean energy is 61 meV, and so the Huang–Rhys factor is 14. That makes the band 0.54 eV wide at half its height in the cold, and 0.60 eV at 300 K. The two states' parabolas cross 2.7 eV up, which is the classical barrier to capture without light. Any error in HSE06's gap passes into these energies. Stiff modes rule the phonons' mean energy, so the Huang–Rhys factor is a lower bound. In our tests in GaN, this method's emission peaks were 0.15 to 0.9 eV too low.", "Whether the perfect crystal traps a hole as deeply isn't known.", "With the Fermi level at the valence-band top, the formation energy is 6.25 eV at a charge of +1. By these runs that charge is never stable, and in a larger cell the defect may not keep it.", "N₂ and O₂ are taken as no richer than at 1000 K and 1 bar, and all else is at 0 K. With the Fermi level less than 0.38 eV below the conduction-band bottom its energy is below zero, so it would form until it had pushed the Fermi level back.", "Only the nearest neighbours are listed, so longer bonds may be left out. HSE06 often makes so wide a gap too narrow, by a few tenths of an eV or, in the widest, by over 2 eV, so levels may lie further from one edge or both than is given, and one just inside the true gap may be missed. The edges' error also passes into the formation energies of charged states, and of those with a shallow or localised carrier.", "The remaining notes are on the crystal's structure and ground state.", "The crystal lies 25 meV per atom above another structure of this formula, one from our own calculations in space group Cmc2_1."]}, "run_times": {"this_property": ["Our DFT code, r²SCAN single point, 6 runs: from 7 s (16 atoms, 48 k-points) to 3.0 min (80 atoms, 1 k-point, spin-polarised) on 4 vCPUs (Intel Xeon), summing to 8.6 min.", "Our DFT code, HSE06 single point with band energies (16 atoms, 24 k-points, bands at 3 k-points): 56 s on 16 vCPUs (Intel Xeon).", "Our DFT code, r²SCAN single point with band energies (16 atoms, 96 k-points, bands at 4 k-points): 12 s on 4 vCPUs (Intel Xeon 6975P-C).", "Our DFT code, r²SCAN DFPT Γ-point phonons, permittivity and Born charges with their ground state (16 atoms, 48 k-points, further k-points of its own for the field's response): 60 s on 16 vCPUs (AMD EPYC).", "pydefect, finite-size charge corrections, 17 runs: 1 to 4 s each on 4 vCPUs (AMD EPYC), summing to 46 s.", "Our DFT code, r²SCAN single point with band energies (16 atoms, 96 k-points, bands at 15 k-points): 15 s on 4 vCPUs (Intel Xeon).", "Its runs, timed or not, include those on the perfect crystal, and any on an element, but not those behind its hull of competing phases."]}}